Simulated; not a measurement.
{"formula": "PdCu3", "space_group": "I4/mmm", "property": "plasma frequency and Fermi velocity", "method": {"name": "r²SCAN", "program": "The DFT code and BoltzTraP2 26.3.1", "known_error": "In our tests on 28 metals, its plasma frequencies missed the measured ones by 13% in the median and were mostly too high, most of all in the magnets Fe and FeSn, at 1.7 and 2.6 times the measured."}, "notes": ["BoltzTraP2 interpolated the bands from 380 irreducible k-points. The sums over the Fermi surface are at 300 K, without spin–orbit coupling. The plasma frequency is Drude's, unscreened. All electrons are taken to have one mean free path λ, which isn't calculated. Correlations that make electrons heavier are left out."], "caution": "The crystal's structure or ground state is in some doubt; see the notes after the results.", "values": {"plasma_frequency_eV": 7.21, "rms_fermi_velocity_1e5_m_per_s": 8.99, "resistivity_times_mean_free_path_1e-16_ohm_m2": 8.77, "lowest_plasma_frequency_eV": 7.0, "highest_plasma_frequency_eV": 7.61, "resistivity_times_mean_free_path_along_best_axis_1e-16_ohm_m2": 7.81, "resistivity_times_mean_free_path_along_worst_axis_1e-16_ohm_m2": 9.35}, "structure": {"cell": {"a": 3.711, "c": 7.198}, "sites": [["Pd", "2a", 0, 0, 0], ["Cu", "2b", 0, 0, 0.5], ["Cu", "4d", 0, 0.5, 0.25]], "relaxed_in": "r²SCAN", "starting_structure": "a calculated one from the Alexandria database"}, "ground_state": {"method": "r²SCAN", "program": "dft", "energy_above_hull_meV_per_atom": 12, "magnetic_order": "none"}, "notes_on_the_results": {"notes": ["The plasma frequency is 7.00 eV in the ab plane and 7.61 along c, with a root mean square of 7.21. On their own k-mesh, these sums have 0.31 states per eV and atom at the Fermi level.", "The resistivity times λ is 9.35 × 10⁻¹⁶ Ω m² in the ab plane and 7.81 along c, with a harmonic mean of 8.77.", "The remaining notes are on the crystal's structure and ground state.", "The crystal lies 12 meV per atom above another structure of this formula, one from the Materials Project in space group P4/mmm."]}, "run_times": {"this_property": ["r²SCAN single point with band energies, 3 runs (4 atoms, 864 k-points): from 14 s (bands at 153 k-points) to 20 s (bands at 320 k-points) on 4 vCPUs (Intel Xeon), summing to 48 s.", "BoltzTraP2, band interpolation and Boltzmann transport, 2 runs (4 atoms, 3 bands): 6 s (153 irreducible k-points) and 6 s (380 irreducible k-points) on 4 vCPUs (AMD EPYC).", "Together these used 4.0 vCPU-minutes."]}}